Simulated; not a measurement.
{"formula": "BaZnGeSe4", "space_group": "Ama2", "property": "surface energy and band edges", "of": {"face": "(0 1 0)", "termination": "Se, with GeSe2 (out of ZnGeSe2) at 1.82 Å, Zn (out of ZnGeSe2) at 1.94 Å, Se at 3.68 Å and 2 Ba at 4.71 Å beneath it as cut"}, "method": {"name": "r²SCAN+rVV10 on a slab, with HSE06 for the band edges that are marked so", "program": "dft", "known_error": "In our tests on ten faces, ionisation energies were on average 0.4 eV off in HSE06 and 0.8 in r²SCAN, and up to 1.1 and 1.7 too low (MgO), and seven faces' affinities 0.3 and 0.4 eV off on average, and up to 0.9 and 1.2; the surface energy is untested."}, "notes": ["The band edges are the crystal's own, and leave out the face's states in the gap.", "The cut isn't flat, but goes round some atoms.", "The cut breaks 11.3 Ba–Se (3.36 to 3.38 Å) bonds per nm², for the two new faces together.", "The slab is bare and stoichiometric. A learned potential (PET-OMat) chose its cut and starting positions, from which r²SCAN+rVV10 relaxed it, with its middle held. A reconstruction may have been missed.", "The remaining notes are on the crystal's structure and ground state.", "The gap in r²SCAN+rVV10 is typically 20 to 30% too narrow, by our tests."], "structure": {"cell": {"a": 11.321, "b": 11.262, "c": 6.266}, "sites": [["Ba", "4a", 0, 0, 0], ["Zn", "4b", 0.25, 0.2455, 0.4927], ["Ge", "4b", 0.25, 0.2602, 0.9944], ["Se", "4b", 0.25, 0.0908, 0.7664], ["Se", "4b", 0.25, 0.4178, 0.7475], ["Se", "8c", 0.0867, 0.2548, 0.2306]], "relaxed_in": "r²SCAN+rVV10", "starting_structure": "a calculated one from the Open Quantum Materials Database", "slab": {"atoms": 42, "thickness_A": 16.9, "surface_cell": {"a": 6.27, "b": 11.32, "gamma": 90.0}}}, "values": {"surface_energy_J_per_m2": 0.61, "ionisation_energy_eV": 7.5, "electron_affinity_eV": 5.68, "ionisation_energy_hse06_eV": 7.87, "electron_affinity_hse06_eV": 5.44, "gap_at_face_eV": 0.45, "filled_surface_states_above_valence_top_eV": 1.37, "tensile_surface_stress_averaged_over_directions_N_per_m": 0.0, "outer_atoms_move_out_from_slab_middle_A": {"Se": -0.14}}, "ground_state": {"method": "r²SCAN+rVV10", "program": "dft", "energy_above_hull_meV_per_atom": 0, "magnetic_order": "none"}, "notes_on_the_results": {"notes": ["Another cut of this face gives 0.53 J/m²."]}, "run_times": {"this_property": ["The learned potential PET-OMat, first guess at the structure, which DFT may not use (14 atoms): 13 s on 4 vCPUs (Intel Xeon).", "The learned potential PET-OMat, screening and relaxations of candidate slabs, 3 runs (at most 128 atoms): from 49 s (1 face) to 4.6 min (12 faces) on 16 vCPUs, summing to 6.8 min.", "r²SCAN+rVV10 relaxation in a fixed cell (42 atoms, 6 k-points, cell with vacuum, 5 steps): 65 s on 16 vCPUs (AMD EPYC).", "r²SCAN+rVV10 single point (42 atoms, 8 k-points, cell with vacuum): 40 s on 16 vCPUs (AMD EPYC).", "r²SCAN+rVV10 single point, 2 runs: 63 s (28 atoms, 20 k-points) and 87 s (14 atoms, 56 k-points) on 4 vCPUs (Intel Xeon).", "r²SCAN+rVV10 relaxation in a fixed cell, 7 runs (cell with vacuum): from 38 s (28 atoms, 6 k-points, 5 steps) to 2.2 min (70 atoms, 6 k-points, 4 steps) on 16 vCPUs (Intel Xeon), summing to 10 min.", "r²SCAN+rVV10 single point, 9 runs: from 18 s (28 atoms, 8 k-points, cell with vacuum) to 2.4 min (70 atoms, 8 k-points, cell with vacuum) on 16 vCPUs (Intel Xeon), summing to 8.6 min.", "r²SCAN+rVV10 single point, 5 runs: from 61 s (14 atoms, 40 k-points) to 93 s (14 atoms, 90 k-points) on 4 vCPUs (Intel Xeon), summing to 6.5 min.", "r²SCAN+rVV10 single point with band energies, 4 runs (cell with vacuum): from 2.5 min (42 atoms, 15 k-points, bands at 14 k-points) to 4.5 min (70 atoms, 8 k-points, bands at 14 k-points) on 16 vCPUs, summing to 13 min.", "r²SCAN+rVV10 single point with band energies, 2 runs (14 atoms, 24 k-points, bands at 1 k-point): 28 to 29 s each on 4 vCPUs (Intel Xeon).", "HSE06 single point with band energies (14 atoms, 24 k-points, bands at 1 k-point): 46 s on 16 vCPUs (Intel Xeon).", "HSE06 single point, 4 runs (cell with vacuum): from 55 s (28 atoms, 4 k-points) to 3.8 min (28 atoms, 6 k-points) on 16 vCPUs, summing to 10 min.", "Together these used 14 vCPU-hours.", "These runs were for 4 cuts of its faces together."]}}